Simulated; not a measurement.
{"subject": "A step of wet etching: the Si–O bond of Si(OSiH₃)F₂–OSiH₃, attacked in water by OH⁻, with 6 further water molecules", "context": "The cluster is a free molecule that stands for one site of SiO₂, with no lattice to hold it. The etchant is met in TMAH, KOH and ammonia baths. Clusters and etchants are crossed systematically, so this needn't be a workable etch, and one step's rate isn't a film's etch rate.", "cluster_smiles": "F[Si:1](F)(O[SiH3])[O:2][SiH3]", "etchant_smiles": "[OH-:3]", "numbered_atoms": "1 is the centre, 2 leaves it, and 3 or an atom like it attacks. Protons on N, O, S and halogens are free to move, so the names are of the starting forms.", "total_charge": -1, "method": {"search": "A learned potential (OrbMol-v2), with a correction for the solvent that we fitted to DFT, searched at random for the complexes, intermediates and saddles, with protons passing directly or by way of the other molecules. It kept only paths on which the named etchant breaks the named bond, though a water may bind the centre too, and which leave the cluster's other bonds whole. So an attack by another of the molecules, on another bond or on a capping group may be faster. Most of that search ran on a quicker network that we taught to copy the potential, which then refined the lowest. All structures are closed shells, so no path by way of radicals, or of the solid's own electrons and holes, was searched.", "structures_and_vibrations": "B3LYP-D4 in PySCF, in a C-PCM continuum of water with SMD's radii (but at least 2 Å for metals), then converged the lowest candidates, followed each saddle downhill to both its ends by relaxations in short steps, and gave the vibrations, by differences of its forces. Its basis is def2-SVP on H to F, and def2-TZVP on heavier atoms without the main groups' f functions, with diffuse functions on N, chalcogens and halogens. Every structure, vibration and energy here is from DFT or beyond. ", "energies": "Final energies are single points by PySCF, in the def2-TZVPD basis with density fitting, in SMD's continuum of water at 25 °C, with SMD18's radii for Br and I and at least 2 Å for each metal. Elements past Kr have def2's scalar-relativistic core potentials, and there is no other relativity, no spin–orbit coupling and no counterpoise correction. The second continuum is C-PCM, with 1.2 times the van der Waals radii (1.32 Å for H, and at least 2.4 Å for metals) and no surface tensions. The values in a vacuum are on the same structures. There most ions with two or more negative charges don't bind their last electrons, which only the basis holds in. CCSD(T) is a composite estimate of its basis limit in a vacuum, with ωB97M-V's solvation energy added: Hartree–Fock in quadruple zeta, MP2's correlation extrapolated from triple and quadruple zeta (both by PySCF), and Psi4's DLPNO-CCSD(T) less its local MP2 in triple zeta, with its normal cut-offs, but for a tight one on pairs and looser ones on triples. The bases are jun-cc-pV(n+d)Z for H, B to F and Al to Cl, cc-pwCVnZ for the d block, and aug-cc-pwCVnZ less its highest diffuse shell for the heavier p block, with core potentials from Cu on. The d block's outer cores and the heavier p block's d shells are correlated, and other cores are frozen. On 14 small reactions of ours, the local approximation was 0.014 eV (0.6% of their mean size) from canonical CCSD(T) on average, and at most 0.04 eV (3%), and bound every complex a little too weakly.", "charges_and_bond_orders": "Charges, Wiberg's bond orders (both in intrinsic atomic orbitals) and frontier levels are ωB97M-V's in SMD. Atoms are numbered by their lines in that point's own structure, and angles are in degrees.", "free_energies": "A free energy adds to each method's energy the zero-point and thermal terms of a rigid rotor and harmonic oscillator, with Grimme's free-rotor entropy for soft modes, at 1 mol/L. Each state is the lowest arrangement that was found for it, with no symmetry number or entropy of conformers, so values are for one bond. Changes of conformer and of hydrogen bonds, the moves of protons away from an intermediate's centre or within the reactants' and products' complexes, and a metal's uptake of water are all taken to be fast.", "barriers_and_rates": "The barrier is the largest rise in free energy along the path, from the separate reactants, their complex, or any intermediate that is reached before that rise's top. B3LYP-D4, with estimated thermal terms, judges which minima off the path are so reached. But where such a minimum seemed deep enough to raise the barrier, and its way in lay within about 30 kJ/mol of that top, ωB97M-V at 25 °C settles it for all methods. Every method's barrier is along the path that is lowest by ωB97M-V, which needn't be its own lowest. Rates are Eyring's, with no tunnelling or recrossing. The continuum is that of pure water at 25 °C at every temperature, which is a rough stand-in for a hot or concentrated bath, and its own entropy is counted in the energy. Bringing molecules together costs a gas's entropy here, so a barrier from the separate reactants probably grows too fast with temperature, by roughly 15 kJ/mol in 100 K, and these rates give no reliable activation energy."}, "known_errors": "These calculations missed their check against measurements, in every method. On 31 measured rates of molecules in water, ωB97M-V's barriers are 13 kJ/mol (17%) off on average, which is over a hundredfold in rate. It orders 49 of 53 clearly different pairs of molecules' rates rightly, but its differences are about as far off as the measured ones are large. Against 19 etch rates of Si, Ge and their compounds, each taken as one site's barrier, it's 27 kJ/mol (30%) off, and orders only 16 of 21 clear pairs rightly, so it doesn't predict selectivities. Its 22 activation energies are 30 kJ/mol (51%) too low on average. No molecule tested an oxidation, fluoride's attack on Si, or any bond of Si or Ge but Si–O, and nothing tested HfO₂, ZrO₂, a low-k film or any III–V compound but AlN. For Si–O bonds, ωB97M-V's barriers are 13 kJ/mol (19%) too high on average for four methylsiloxanes with H₃O⁺ and OH⁻, but 30 (30%) too low against six etch rates of silica. Water's own path also runs in such a bath, so a barrier above water's doesn't mean that this etchant slows the step. In our own tests, three new searches in place of the one, with an earlier and less thorough way of following them up, moved 102 barriers by 4 kJ/mol (6%) on average, 13 of them by over 10, and by at most 26. Converging and vibrating the structures again in a triple-zeta basis on every atom moved 21 smaller cases' barriers by 1.2 kJ/mol (1.4%) on average, and by at most 4. The forces leave out the grid's response. Adding it, on a finer grid, moved 34 structures' free energies by 0.3 kJ/mol on average (0.4% of a typical barrier), and by at most 3.", "separate_reactants": {"about": "The zero of every level is the cluster alone at 1 mol/L, and the etchant together with its waters at 1 mol/L, each in the continuum. The etchant's waters are arranged as in a further search, for forms with fewer hydrogen bonds, whose softer vibrations lower the free energy. ", "cluster": {"centre": "Si2", "centre's_charge": 2.09, "centre's_neighbours": [{"atoms": "Si2–O6", "group": "O(Si), which leaves", "length_ang": 1.59, "bond_order": 0.78, "charge": -1.02, "hydrogen_bonds_accepted": 0}, {"atoms": "Si2–F1", "group": "F", "length_ang": 1.597, "bond_order": 0.64, "charge": -0.58, "hydrogen_bonds_accepted": 0, "angle_from_the_leaving_atom": 109}, {"atoms": "Si2–F3", "group": "F", "length_ang": 1.596, "bond_order": 0.64, "charge": -0.58, "hydrogen_bonds_accepted": 0, "angle_from_the_leaving_atom": 109}, {"atoms": "Si2–O4", "group": "O(Si)", "length_ang": 1.589, "bond_order": 0.78, "charge": -1.02, "hydrogen_bonds_accepted": 0, "angle_from_the_leaving_atom": 115}], "highest_filled_eV": -11.351, "lowest_empty_eV": 0.655, "imaginary_modes_counted_as_real_per_cm": ["36i"]}, "etchant_with_its_waters": {"molecules": "OH⁻ + 6 H₂O", "highest_filled_eV": -10.06}}, "mechanism": "associative: the centre takes a new group, and the bond breaks afterwards", "lowest_path_found": [{"point": "the reactants' complex", "molecules": "Si₃H₆O₂F₂ + OH⁻ + 6 H₂O", "free_energy_at_25_C_kJ_per_mol": {"ωB97M-V": 37.0, "PBE0-D3(BJ)": 40.8, "r²SCAN-D4": 33.3, "LC-ωPBE-D3(BJ)": 42.3, "ωB97M-V in C-PCM": 38.0}, "energy_without_thermal_terms_by_ωB97M-V_kJ_per_mol": -41.9, "centre": "Si2", "centre's_charge": 2.05, "centre's_neighbours": [{"atoms": "Si2–O6", "group": "O(Si), which leaves", "length_ang": 1.595, "bond_order": 0.77, "charge": -1.01, "hydrogen_bonds_accepted": 0}, {"atoms": "Si2–F1", "group": "F", "length_ang": 1.593, "bond_order": 0.64, "charge": -0.57, "hydrogen_bonds_accepted": 0, "angle_from_the_leaving_atom": 112}, {"atoms": "Si2–F3", "group": "F", "length_ang": 1.604, "bond_order": 0.63, "charge": -0.58, "hydrogen_bonds_accepted": 0, "angle_from_the_leaving_atom": 106}, {"atoms": "Si2–O4", "group": "O(Si)", "length_ang": 1.596, "bond_order": 0.77, "charge": -1.01, "hydrogen_bonds_accepted": 0, "angle_from_the_leaving_atom": 117}]}, {"point": "saddle 1", "what": "Between the two ends of its descents, Si2–O9 forms and H22 moves from O9 to O13.", "unstable_mode_per_cm": "120i", "that_mode_mostly_changes": ["Si2–O9"], "free_energy_at_25_C_kJ_per_mol": {"ωB97M-V": 44.9, "PBE0-D3(BJ)": 49.4, "r²SCAN-D4": 41.5, "LC-ωPBE-D3(BJ)": 52.1, "ωB97M-V in C-PCM": 42.1}, "energy_without_thermal_terms_by_ωB97M-V_kJ_per_mol": -37.1, "centre": "Si2", "centre's_charge": 2.01, "centre's_neighbours": [{"atoms": "Si2–O6", "group": "O(Si), which leaves", "length_ang": 1.608, "bond_order": 0.76, "charge": -1.01, "hydrogen_bonds_accepted": 0}, {"atoms": "Si2–F1", "group": "F", "length_ang": 1.607, "bond_order": 0.63, "charge": -0.57, "hydrogen_bonds_accepted": 0, "angle_from_the_leaving_atom": 116}, {"atoms": "Si2–F3", "group": "F", "length_ang": 1.629, "bond_order": 0.59, "charge": -0.6, "hydrogen_bonds_accepted": 0, "angle_from_the_leaving_atom": 101}, {"atoms": "Si2–O4", "group": "O(Si)", "length_ang": 1.614, "bond_order": 0.74, "charge": -1.01, "hydrogen_bonds_accepted": 0, "angle_from_the_leaving_atom": 120}, {"atoms": "Si2–O9", "group": "OH₂", "length_ang": 2.407, "bond_order": 0.18, "charge": -0.79, "hydrogen_bonds_accepted": 0, "angle_from_the_leaving_atom": 82}], "other_changing_bonds": [{"atoms": "O9–H22", "length_ang": 1.021, "bond_order": 0.67}]}, {"point": "intermediate 1", "what": "an adduct", "molecules": "Si₃H₇O₃F₂⁻ + 6 H₂O", "free_energy_at_25_C_kJ_per_mol": {"ωB97M-V": -48.7, "PBE0-D3(BJ)": -39.0, "r²SCAN-D4": -45.2, "LC-ωPBE-D3(BJ)": -42.0, "ωB97M-V in C-PCM": -47.5}, "energy_without_thermal_terms_by_ωB97M-V_kJ_per_mol": -141.6, "centre": "Si2", "centre's_charge": 1.93, "centre's_neighbours": [{"atoms": "Si2–O6", "group": "O(Si), which leaves", "length_ang": 1.678, "bond_order": 0.65, "charge": -1.0, "hydrogen_bonds_accepted": 1}, {"atoms": "Si2–F1", "group": "F", "length_ang": 1.699, "bond_order": 0.5, "charge": -0.65, "hydrogen_bonds_accepted": 0, "angle_from_the_leaving_atom": 90}, {"atoms": "Si2–F3", "group": "F", "length_ang": 1.775, "bond_order": 0.42, "charge": -0.61, "hydrogen_bonds_accepted": 1, "angle_from_the_leaving_atom": 89}, {"atoms": "Si2–O4", "group": "O(Si)", "length_ang": 1.664, "bond_order": 0.68, "charge": -1.02, "hydrogen_bonds_accepted": 0, "angle_from_the_leaving_atom": 118}, {"atoms": "Si2–O13", "group": "OH", "length_ang": 1.664, "bond_order": 0.72, "charge": -0.89, "hydrogen_bonds_accepted": 1, "angle_from_the_leaving_atom": 120}]}, {"point": "saddle 2", "what": "Between the two ends of its descents, Si2–O9 forms.", "unstable_mode_per_cm": "65i", "that_mode_mostly_changes": ["Si2–O9"], "free_energy_at_25_C_kJ_per_mol": {"ωB97M-V": -8.6, "PBE0-D3(BJ)": 8.5, "r²SCAN-D4": -3.4, "LC-ωPBE-D3(BJ)": 3.7, "ωB97M-V in C-PCM": -7.9}, "energy_without_thermal_terms_by_ωB97M-V_kJ_per_mol": -105.0, "centre": "Si2", "centre's_charge": 1.91, "centre's_neighbours": [{"atoms": "Si2–O6", "group": "O(Si), which leaves", "length_ang": 1.726, "bond_order": 0.58, "charge": -1.0, "hydrogen_bonds_accepted": 1}, {"atoms": "Si2–F1", "group": "F", "length_ang": 1.706, "bond_order": 0.52, "charge": -0.63, "hydrogen_bonds_accepted": 0, "angle_from_the_leaving_atom": 167}, {"atoms": "Si2–F3", "group": "F", "length_ang": 1.686, "bond_order": 0.52, "charge": -0.6, "hydrogen_bonds_accepted": 1, "angle_from_the_leaving_atom": 89}, {"atoms": "Si2–O4", "group": "O(Si)", "length_ang": 1.703, "bond_order": 0.61, "charge": -1.01, "hydrogen_bonds_accepted": 0, "angle_from_the_leaving_atom": 89}, {"atoms": "Si2–O9", "group": "OH₂", "length_ang": 2.593, "bond_order": 0.12, "charge": -0.77, "hydrogen_bonds_accepted": 0, "angle_from_the_leaving_atom": 83}, {"atoms": "Si2–O11", "group": "OH", "length_ang": 1.693, "bond_order": 0.65, "charge": -0.9, "hydrogen_bonds_accepted": 1, "angle_from_the_leaving_atom": 97}]}, {"point": "intermediate 2", "what": "an adduct", "molecules": "Si₃H₉O₄F₂⁻ + 5 H₂O", "free_energy_at_25_C_kJ_per_mol": {"ωB97M-V": -14.7, "PBE0-D3(BJ)": 0.2, "r²SCAN-D4": -10.6, "LC-ωPBE-D3(BJ)": -9.3, "ωB97M-V in C-PCM": -12.8}, "energy_without_thermal_terms_by_ωB97M-V_kJ_per_mol": -111.0, "centre": "Si2", "centre's_charge": 1.89, "centre's_neighbours": [{"atoms": "Si2–O6", "group": "O(Si), which leaves", "length_ang": 1.747, "bond_order": 0.55, "charge": -1.0, "hydrogen_bonds_accepted": 1}, {"atoms": "Si2–F1", "group": "F", "length_ang": 1.717, "bond_order": 0.5, "charge": -0.64, "hydrogen_bonds_accepted": 0, "angle_from_the_leaving_atom": 175}, {"atoms": "Si2–F3", "group": "F", "length_ang": 1.696, "bond_order": 0.51, "charge": -0.64, "hydrogen_bonds_accepted": 0, "angle_from_the_leaving_atom": 90}, {"atoms": "Si2–O4", "group": "O(Si)", "length_ang": 1.735, "bond_order": 0.56, "charge": -1.03, "hydrogen_bonds_accepted": 0, "angle_from_the_leaving_atom": 90}, {"atoms": "Si2–O9", "group": "OH₂", "length_ang": 1.989, "bond_order": 0.35, "charge": -0.69, "hydrogen_bonds_accepted": 0, "angle_from_the_leaving_atom": 89}, {"atoms": "Si2–O11", "group": "OH", "length_ang": 1.751, "bond_order": 0.56, "charge": -0.85, "hydrogen_bonds_accepted": 2, "angle_from_the_leaving_atom": 93}]}, {"point": "saddle 3", "what": "Between the two ends of its descents, H30 moves from O11 to O13 and H31 moves from O13 to O12.", "unstable_mode_per_cm": "713i", "that_mode_mostly_changes": ["O13–H31", "O12–H31"], "free_energy_at_25_C_kJ_per_mol": {"ωB97M-V": 19.6, "PBE0-D3(BJ)": 26.9, "r²SCAN-D4": 8.5, "LC-ωPBE-D3(BJ)": 22.0, "ωB97M-V in C-PCM": 22.7}, "energy_without_thermal_terms_by_ωB97M-V_kJ_per_mol": -74.9, "centre": "Si2", "centre's_charge": 1.86, "centre's_neighbours": [{"atoms": "Si2–O6", "group": "O(Si), which leaves", "length_ang": 1.799, "bond_order": 0.49, "charge": -0.99, "hydrogen_bonds_accepted": 1}, {"atoms": "Si2–F1", "group": "F", "length_ang": 1.734, "bond_order": 0.48, "charge": -0.66, "hydrogen_bonds_accepted": 0, "angle_from_the_leaving_atom": 175}, {"atoms": "Si2–F3", "group": "F", "length_ang": 1.743, "bond_order": 0.46, "charge": -0.61, "hydrogen_bonds_accepted": 1, "angle_from_the_leaving_atom": 89}, {"atoms": "Si2–O4", "group": "O(Si)", "length_ang": 1.761, "bond_order": 0.54, "charge": -1.03, "hydrogen_bonds_accepted": 0, "angle_from_the_leaving_atom": 91}, {"atoms": "Si2–O9", "group": "OH", "length_ang": 1.77, "bond_order": 0.56, "charge": -0.89, "hydrogen_bonds_accepted": 1, "angle_from_the_leaving_atom": 92}, {"atoms": "Si2–O11", "group": "OH", "length_ang": 1.8, "bond_order": 0.52, "charge": -0.86, "hydrogen_bonds_accepted": 1, "angle_from_the_leaving_atom": 88}], "other_changing_bonds": [{"atoms": "O11–H30", "length_ang": 1.529, "bond_order": 0.2}, {"atoms": "O12–H31", "length_ang": 1.212, "bond_order": 0.42}, {"atoms": "O13–H30", "length_ang": 1.036, "bond_order": 0.65}, {"atoms": "O13–H31", "length_ang": 1.211, "bond_order": 0.42}]}, {"point": "intermediate 3", "what": "an adduct", "molecules": "Si₃H₈O₄F₂²⁻ + H₃O⁺ + 4 H₂O", "free_energy_at_25_C_kJ_per_mol": {"ωB97M-V": 15.9, "PBE0-D3(BJ)": 24.3, "r²SCAN-D4": 9.2, "LC-ωPBE-D3(BJ)": 17.4, "ωB97M-V in C-PCM": 19.4}, "energy_without_thermal_terms_by_ωB97M-V_kJ_per_mol": -80.3, "centre": "Si2", "centre's_charge": 1.87, "centre's_neighbours": [{"atoms": "Si2–O6", "group": "O(Si), which leaves", "length_ang": 1.816, "bond_order": 0.47, "charge": -0.96, "hydrogen_bonds_accepted": 1}, {"atoms": "Si2–F1", "group": "F", "length_ang": 1.734, "bond_order": 0.48, "charge": -0.65, "hydrogen_bonds_accepted": 0, "angle_from_the_leaving_atom": 176}, {"atoms": "Si2–F3", "group": "F", "length_ang": 1.711, "bond_order": 0.49, "charge": -0.65, "hydrogen_bonds_accepted": 0, "angle_from_the_leaving_atom": 90}, {"atoms": "Si2–O4", "group": "O(Si)", "length_ang": 1.758, "bond_order": 0.53, "charge": -1.02, "hydrogen_bonds_accepted": 0, "angle_from_the_leaving_atom": 88}, {"atoms": "Si2–O9", "group": "OH", "length_ang": 1.775, "bond_order": 0.55, "charge": -0.89, "hydrogen_bonds_accepted": 1, "angle_from_the_leaving_atom": 92}, {"atoms": "Si2–O11", "group": "OH", "length_ang": 1.803, "bond_order": 0.52, "charge": -0.83, "hydrogen_bonds_accepted": 2, "angle_from_the_leaving_atom": 88}]}, {"point": "saddle 4", "what": "Between the two ends of its descents, H31 moves from O14 to O4.", "unstable_mode_per_cm": "379i", "that_mode_mostly_changes": ["O4–H31", "O14–H31"], "free_energy_at_25_C_kJ_per_mol": {"ωB97M-V": 18.3, "PBE0-D3(BJ)": 27.2, "r²SCAN-D4": 11.6, "LC-ωPBE-D3(BJ)": 19.9, "ωB97M-V in C-PCM": 22.1}, "energy_without_thermal_terms_by_ωB97M-V_kJ_per_mol": -76.1, "centre": "Si2", "centre's_charge": 1.87, "centre's_neighbours": [{"atoms": "Si2–O6", "group": "O(Si), which leaves", "length_ang": 1.767, "bond_order": 0.53, "charge": -1.01, "hydrogen_bonds_accepted": 1}, {"atoms": "Si2–F1", "group": "F", "length_ang": 1.756, "bond_order": 0.45, "charge": -0.61, "hydrogen_bonds_accepted": 1, "angle_from_the_leaving_atom": 90}, {"atoms": "Si2–F3", "group": "F", "length_ang": 1.713, "bond_order": 0.49, "charge": -0.65, "hydrogen_bonds_accepted": 0, "angle_from_the_leaving_atom": 179}, {"atoms": "Si2–O4", "group": "O(Si)", "length_ang": 1.847, "bond_order": 0.44, "charge": -0.93, "hydrogen_bonds_accepted": 1, "angle_from_the_leaving_atom": 91}, {"atoms": "Si2–O9", "group": "OH", "length_ang": 1.766, "bond_order": 0.55, "charge": -0.86, "hydrogen_bonds_accepted": 1, "angle_from_the_leaving_atom": 92}, {"atoms": "Si2–O11", "group": "OH", "length_ang": 1.758, "bond_order": 0.57, "charge": -0.88, "hydrogen_bonds_accepted": 1, "angle_from_the_leaving_atom": 90}], "other_changing_bonds": [{"atoms": "O4–H31", "length_ang": 1.282, "bond_order": 0.35}, {"atoms": "O14–H31", "length_ang": 1.149, "bond_order": 0.48}]}, {"point": "intermediate 4", "what": "an adduct", "molecules": "Si₃H₉O₄F₂⁻ + 5 H₂O", "free_energy_at_25_C_kJ_per_mol": {"ωB97M-V": 7.6, "PBE0-D3(BJ)": 22.5, "r²SCAN-D4": 10.6, "LC-ωPBE-D3(BJ)": 12.8, "ωB97M-V in C-PCM": 9.6}, "energy_without_thermal_terms_by_ωB97M-V_kJ_per_mol": -91.5, "note": "It's the same molecule as intermediate 5, but for its conformer and any protons away from the centre, with a like group named as the one that leaves. So no saddle need be crossed between them.", "centre": "Si2", "centre's_charge": 1.88, "centre's_neighbours": [{"atoms": "Si2–O6", "group": "O(Si), which leaves", "length_ang": 1.752, "bond_order": 0.54, "charge": -1.01, "hydrogen_bonds_accepted": 1}, {"atoms": "Si2–F1", "group": "F", "length_ang": 1.725, "bond_order": 0.48, "charge": -0.6, "hydrogen_bonds_accepted": 1, "angle_from_the_leaving_atom": 92}, {"atoms": "Si2–F3", "group": "F", "length_ang": 1.704, "bond_order": 0.5, "charge": -0.64, "hydrogen_bonds_accepted": 0, "angle_from_the_leaving_atom": 176}, {"atoms": "Si2–O4", "group": "OH(Si)", "length_ang": 1.956, "bond_order": 0.35, "charge": -0.83, "hydrogen_bonds_accepted": 0, "angle_from_the_leaving_atom": 89}, {"atoms": "Si2–O9", "group": "OH", "length_ang": 1.753, "bond_order": 0.56, "charge": -0.86, "hydrogen_bonds_accepted": 1, "angle_from_the_leaving_atom": 92}, {"atoms": "Si2–O11", "group": "OH", "length_ang": 1.739, "bond_order": 0.59, "charge": -0.88, "hydrogen_bonds_accepted": 1, "angle_from_the_leaving_atom": 90}]}, {"point": "intermediate 5", "what": "an adduct", "molecules": "Si₃H₉O₄F₂⁻ + 5 H₂O", "free_energy_at_25_C_kJ_per_mol": {"ωB97M-V": 7.4, "PBE0-D3(BJ)": 19.6, "r²SCAN-D4": 8.4, "LC-ωPBE-D3(BJ)": 10.4, "ωB97M-V in C-PCM": 7.9}, "energy_without_thermal_terms_by_ωB97M-V_kJ_per_mol": -87.0, "note": "It's the same molecule as intermediate 4, but for its conformer and any protons away from the centre, with a like group named as the one that leaves. So no saddle need be crossed between them.", "centre": "Si2", "centre's_charge": 1.89, "centre's_neighbours": [{"atoms": "Si2–O6", "group": "OH(Si), which leaves", "length_ang": 1.913, "bond_order": 0.37, "charge": -0.84, "hydrogen_bonds_accepted": 0}, {"atoms": "Si2–F1", "group": "F", "length_ang": 1.707, "bond_order": 0.51, "charge": -0.64, "hydrogen_bonds_accepted": 0, "angle_from_the_leaving_atom": 176}, {"atoms": "Si2–F3", "group": "F", "length_ang": 1.699, "bond_order": 0.51, "charge": -0.65, "hydrogen_bonds_accepted": 0, "angle_from_the_leaving_atom": 88}, {"atoms": "Si2–O4", "group": "O(Si)", "length_ang": 1.745, "bond_order": 0.53, "charge": -1.02, "hydrogen_bonds_accepted": 0, "angle_from_the_leaving_atom": 84}, {"atoms": "Si2–O9", "group": "OH", "length_ang": 1.76, "bond_order": 0.57, "charge": -0.89, "hydrogen_bonds_accepted": 1, "angle_from_the_leaving_atom": 90}, {"atoms": "Si2–O11", "group": "OH", "length_ang": 1.784, "bond_order": 0.54, "charge": -0.84, "hydrogen_bonds_accepted": 2, "angle_from_the_leaving_atom": 86}]}, {"point": "saddle 5", "what": "Between the two ends of its descents, Si2–O6 breaks.", "unstable_mode_per_cm": "71i", "that_mode_mostly_changes": ["Si2–O6"], "free_energy_at_25_C_kJ_per_mol": {"ωB97M-V": 7.3, "PBE0-D3(BJ)": 22.2, "r²SCAN-D4": 11.4, "LC-ωPBE-D3(BJ)": 15.9, "ωB97M-V in C-PCM": 7.6}, "energy_without_thermal_terms_by_ωB97M-V_kJ_per_mol": -87.6, "note": "By ωB97M-V, with the thermal terms, it lies under a neighbouring minimum, and so is no barrier from that side.", "centre": "Si2", "centre's_charge": 1.91, "centre's_neighbours": [{"atoms": "Si2–O6", "group": "OH(Si), which leaves", "length_ang": 2.316, "bond_order": 0.18, "charge": -0.87, "hydrogen_bonds_accepted": 0}, {"atoms": "Si2–F1", "group": "F", "length_ang": 1.675, "bond_order": 0.54, "charge": -0.63, "hydrogen_bonds_accepted": 0, "angle_from_the_leaving_atom": 178}, {"atoms": "Si2–F3", "group": "F", "length_ang": 1.717, "bond_order": 0.49, "charge": -0.61, "hydrogen_bonds_accepted": 1, "angle_from_the_leaving_atom": 84}, {"atoms": "Si2–O4", "group": "O(Si)", "length_ang": 1.713, "bond_order": 0.58, "charge": -1.03, "hydrogen_bonds_accepted": 0, "angle_from_the_leaving_atom": 83}, {"atoms": "Si2–O9", "group": "OH", "length_ang": 1.727, "bond_order": 0.61, "charge": -0.88, "hydrogen_bonds_accepted": 1, "angle_from_the_leaving_atom": 83}, {"atoms": "Si2–O11", "group": "OH", "length_ang": 1.732, "bond_order": 0.61, "charge": -0.88, "hydrogen_bonds_accepted": 1, "angle_from_the_leaving_atom": 84}]}, {"point": "the products' complex", "molecules": "Si₂H₅O₃F₂⁻ + SiH₄O + 5 H₂O", "free_energy_at_25_C_kJ_per_mol": {"ωB97M-V": -35.6, "PBE0-D3(BJ)": -26.8, "r²SCAN-D4": -33.6, "LC-ωPBE-D3(BJ)": -26.6, "ωB97M-V in C-PCM": -35.4}, "energy_without_thermal_terms_by_ωB97M-V_kJ_per_mol": -128.3, "centre": "Si2", "centre's_charge": 1.94, "centre's_neighbours": [{"atoms": "Si2–O6", "group": "OH(Si), which leaves", "length_ang": 3.904, "bond_order": 0, "charge": -0.91, "hydrogen_bonds_accepted": 1}, {"atoms": "Si2–F1", "group": "F", "length_ang": 1.729, "bond_order": 0.47, "charge": -0.65, "hydrogen_bonds_accepted": 0}, {"atoms": "Si2–F3", "group": "F", "length_ang": 1.724, "bond_order": 0.47, "charge": -0.63, "hydrogen_bonds_accepted": 1}, {"atoms": "Si2–O4", "group": "O(Si)", "length_ang": 1.668, "bond_order": 0.67, "charge": -1.03, "hydrogen_bonds_accepted": 0}, {"atoms": "Si2–O9", "group": "OH", "length_ang": 1.688, "bond_order": 0.66, "charge": -0.86, "hydrogen_bonds_accepted": 1}, {"atoms": "Si2–O11", "group": "OH", "length_ang": 1.664, "bond_order": 0.71, "charge": -0.91, "hydrogen_bonds_accepted": 1}]}], "barrier": {"at_25_C_kJ_per_mol": {"ωB97M-V": 68.2, "PBE0-D3(BJ)": 66.2, "r²SCAN-D4": 56.8, "LC-ωPBE-D3(BJ)": 64.0, "ωB97M-V in C-PCM": 70.2}, "range_over_the_methods_kJ_per_mol": 13.4, "that_range_as_percent_of_ωB97M-V's_barrier": 20, "by_ωB97M-V_it_runs": "from intermediate 1 to saddle 3", "its_parts_by_ωB97M-V_kJ_per_mol": {"energy_in_a_vacuum": 74.4, "the_continuum": -7.7, "zero_point_energy": -8.0, "thermal_enthalpy": -7.7, "minus_T_times_entropy": 17.3}, "the_same_rise_by_the_structures'_B3LYP-D4_kJ_per_mol": 70.5}, "rates": [{"celsius": 25, "barrier_by_ωB97M-V_kJ_per_mol": 68.2, "log10_of_the_rate_per_second_with_1_mol_per_L_of_etchant": {"ωB97M-V": 0.8, "PBE0-D3(BJ)": 1.2, "r²SCAN-D4": 2.8, "LC-ωPBE-D3(BJ)": 1.6, "ωB97M-V in C-PCM": 0.5}}, {"celsius": 80, "barrier_by_ωB97M-V_kJ_per_mol": 70.9, "log10_of_the_rate_per_second_with_1_mol_per_L_of_etchant": {"ωB97M-V": 2.4, "PBE0-D3(BJ)": 2.7, "r²SCAN-D4": 4.1, "LC-ωPBE-D3(BJ)": 3.0, "ωB97M-V in C-PCM": 2.1}}], "another_path": {"mechanism": "associative: the centre takes a new group, and the bond breaks afterwards", "points": ["the reactants' complex", "saddle 1", "intermediate 1", {"point": "saddle 6", "what": "Between the two ends of its descents, Si2–O6 breaks.", "unstable_mode_per_cm": "88i", "that_mode_mostly_changes": ["Si2–O6"], "free_energy_at_25_C_kJ_per_mol": {"ωB97M-V": 22.7, "PBE0-D3(BJ)": 24.2, "r²SCAN-D4": 14.4, "LC-ωPBE-D3(BJ)": 32.4, "ωB97M-V in C-PCM": 18.1}, "energy_without_thermal_terms_by_ωB97M-V_kJ_per_mol": -72.0, "centre": "Si2", "centre's_charge": 2.01, "centre's_neighbours": [{"atoms": "Si2–O6", "group": "O(Si), which leaves", "length_ang": 2.522, "bond_order": 0.15, "charge": -1.03, "hydrogen_bonds_accepted": 2}, {"atoms": "Si2–F1", "group": "F", "length_ang": 1.638, "bond_order": 0.58, "charge": -0.61, "hydrogen_bonds_accepted": 0, "angle_from_the_leaving_atom": 172}, {"atoms": "Si2–F3", "group": "F", "length_ang": 1.607, "bond_order": 0.63, "charge": -0.57, "hydrogen_bonds_accepted": 0, "angle_from_the_leaving_atom": 76}, {"atoms": "Si2–O4", "group": "O(Si)", "length_ang": 1.608, "bond_order": 0.75, "charge": -1.01, "hydrogen_bonds_accepted": 0, "angle_from_the_leaving_atom": 81}, {"atoms": "Si2–O14", "group": "OH", "length_ang": 1.605, "bond_order": 0.8, "charge": -0.92, "hydrogen_bonds_accepted": 1, "angle_from_the_leaving_atom": 84}]}, "the products' complex"], "barrier_at_25_C_kJ_per_mol": {"ωB97M-V": 71.4, "PBE0-D3(BJ)": 63.1, "r²SCAN-D4": 59.6, "LC-ωPBE-D3(BJ)": 74.3, "ωB97M-V in C-PCM": 65.6}}, "a_third_path": {"mechanism": "associative: the centre takes a new group, and the bond breaks afterwards", "points": ["the reactants' complex", {"point": "saddle 7", "what": "Between the two ends of its descents, Si2–O9 forms.", "unstable_mode_per_cm": "163i", "that_mode_mostly_changes": ["Si2–O9"], "free_energy_at_25_C_kJ_per_mol": {"ωB97M-V": 48.1, "PBE0-D3(BJ)": 50.6, "r²SCAN-D4": 44.3, "LC-ωPBE-D3(BJ)": 53.6, "ωB97M-V in C-PCM": 44.0}, "energy_without_thermal_terms_by_ωB97M-V_kJ_per_mol": -33.8, "centre": "Si2", "centre's_charge": 2.01, "centre's_neighbours": [{"atoms": "Si2–O6", "group": "O(Si), which leaves", "length_ang": 1.618, "bond_order": 0.73, "charge": -1.01, "hydrogen_bonds_accepted": 1}, {"atoms": "Si2–F1", "group": "F", "length_ang": 1.607, "bond_order": 0.63, "charge": -0.58, "hydrogen_bonds_accepted": 0, "angle_from_the_leaving_atom": 115}, {"atoms": "Si2–F3", "group": "F", "length_ang": 1.636, "bond_order": 0.58, "charge": -0.61, "hydrogen_bonds_accepted": 0, "angle_from_the_leaving_atom": 100}, {"atoms": "Si2–O4", "group": "O(Si)", "length_ang": 1.61, "bond_order": 0.75, "charge": -1.01, "hydrogen_bonds_accepted": 0, "angle_from_the_leaving_atom": 120}, {"atoms": "Si2–O9", "group": "OH₂", "length_ang": 2.312, "bond_order": 0.21, "charge": -0.77, "hydrogen_bonds_accepted": 0, "angle_from_the_leaving_atom": 85}]}, {"point": "intermediate 6", "what": "an adduct", "molecules": "Si₃H₈O₃F₂ + OH⁻ + 5 H₂O", "free_energy_at_25_C_kJ_per_mol": {"ωB97M-V": 31.4, "PBE0-D3(BJ)": 30.6, "r²SCAN-D4": 20.8, "LC-ωPBE-D3(BJ)": 32.5, "ωB97M-V in C-PCM": 27.5}, "energy_without_thermal_terms_by_ωB97M-V_kJ_per_mol": -50.4, "centre": "Si2", "centre's_charge": 1.97, "centre's_neighbours": [{"atoms": "Si2–O6", "group": "O(Si), which leaves", "length_ang": 1.647, "bond_order": 0.69, "charge": -1.02, "hydrogen_bonds_accepted": 0}, {"atoms": "Si2–F1", "group": "F", "length_ang": 1.634, "bond_order": 0.6, "charge": -0.6, "hydrogen_bonds_accepted": 0, "angle_from_the_leaving_atom": 118}, {"atoms": "Si2–F3", "group": "F", "length_ang": 1.712, "bond_order": 0.5, "charge": -0.63, "hydrogen_bonds_accepted": 0, "angle_from_the_leaving_atom": 92}, {"atoms": "Si2–O4", "group": "O(Si)", "length_ang": 1.647, "bond_order": 0.69, "charge": -1.02, "hydrogen_bonds_accepted": 0, "angle_from_the_leaving_atom": 124}, {"atoms": "Si2–O9", "group": "OH₂", "length_ang": 1.839, "bond_order": 0.45, "charge": -0.74, "hydrogen_bonds_accepted": 0, "angle_from_the_leaving_atom": 88}]}, {"point": "saddle 8", "what": "Between the two ends of its descents, H22 moves from O9 to O13 and H30 moves from O13 to O12.", "unstable_mode_per_cm": "582i", "that_mode_mostly_changes": ["O12–H30", "O13–H30", "O13–H22"], "free_energy_at_25_C_kJ_per_mol": {"ωB97M-V": 26.1, "PBE0-D3(BJ)": 23.4, "r²SCAN-D4": 11.2, "LC-ωPBE-D3(BJ)": 26.3, "ωB97M-V in C-PCM": 21.0}, "energy_without_thermal_terms_by_ωB97M-V_kJ_per_mol": -44.9, "note": "By ωB97M-V, with the thermal terms, it lies under a neighbouring minimum, and so is no barrier from that side.", "centre": "Si2", "centre's_charge": 1.96, "centre's_neighbours": [{"atoms": "Si2–O6", "group": "O(Si), which leaves", "length_ang": 1.653, "bond_order": 0.69, "charge": -1.03, "hydrogen_bonds_accepted": 0}, {"atoms": "Si2–F1", "group": "F", "length_ang": 1.641, "bond_order": 0.59, "charge": -0.6, "hydrogen_bonds_accepted": 0, "angle_from_the_leaving_atom": 116}, {"atoms": "Si2–F3", "group": "F", "length_ang": 1.723, "bond_order": 0.49, "charge": -0.63, "hydrogen_bonds_accepted": 0, "angle_from_the_leaving_atom": 92}, {"atoms": "Si2–O4", "group": "O(Si)", "length_ang": 1.653, "bond_order": 0.69, "charge": -1.02, "hydrogen_bonds_accepted": 0, "angle_from_the_leaving_atom": 120}, {"atoms": "Si2–O9", "group": "OH₂", "length_ang": 1.803, "bond_order": 0.49, "charge": -0.77, "hydrogen_bonds_accepted": 0, "angle_from_the_leaving_atom": 91}], "other_changing_bonds": [{"atoms": "O9–H22", "length_ang": 1.099, "bond_order": 0.53}, {"atoms": "O12–H30", "length_ang": 1.304, "bond_order": 0.36}, {"atoms": "O13–H22", "length_ang": 1.353, "bond_order": 0.31}, {"atoms": "O13–H30", "length_ang": 1.135, "bond_order": 0.51}]}, "intermediate 1", "saddle 6", "the products' complex"], "barrier_at_25_C_kJ_per_mol": {"ωB97M-V": 71.4, "PBE0-D3(BJ)": 63.1, "r²SCAN-D4": 59.6, "LC-ωPBE-D3(BJ)": 74.3, "ωB97M-V in C-PCM": 65.6}}, "net_reaction": {"about": "That bond's reaction with the neutral reagent, between separate molecules in the continuum with no explicit water, each at 1 mol/L but for water, which is pure. Against eight measured equilibria, ωB97M-V's net reactions are 28 kJ/mol (109%) too favourable for the four in which HF replaces a borate's OH, and 6 (47%) off on average for the rest.", "smiles": "F[Si](F)(O[SiH3])O[SiH3] + O >> O[SiH3] + O[Si](F)(F)O[SiH3]", "free_energy_at_25_C_kJ_per_mol": {"ωB97M-V": 6.5, "PBE0-D3(BJ)": 7.6, "r²SCAN-D4": 5.5, "LC-ωPBE-D3(BJ)": 9.4, "CCSD(T)": 9.1, "ωB97M-V in C-PCM": 7.0}, "energy_without_thermal_terms_by_ωB97M-V_kJ_per_mol": 17.1}, "other_saddles_or_held_points": {"about": "These are the structures' own B3LYP-D4 energies, with no thermal terms, above the reactants' complex. None is on the paths above.", "list": [{"between": ["intermediate 5", "intermediate 3"], "is_a_saddle": true, "energy_kJ_per_mol": -23.6, "changing_bonds_ang": ["O–H 1.24", "O–H 1.18"]}, {"between": ["intermediate 1", "an adduct"], "is_a_saddle": true, "energy_kJ_per_mol": -10.4, "changing_bonds_ang": ["O–H 1.38", "O–H 1.12", "O–H 1.32", "O–H 1.09"]}, {"between": ["intermediate 5", "intermediate 2"], "is_a_saddle": true, "energy_kJ_per_mol": -10.2, "changing_bonds_ang": ["O–H 1.38", "O–H 1.38", "O–H 1.09", "O–H 1.09"]}, {"between": ["the products' complex", "an adduct"], "is_a_saddle": true, "energy_kJ_per_mol": -9.5, "changing_bonds_ang": ["Si–O 1.89", "O–H 1.26", "O–H 1.17"]}]}, "starts_in_the_search": 7795, "series": ["Si–OSiH₃, with F or OSiH₃ on the centre, in which what changes is the number of OSiH₃ groups on the centre", "Si(OSiH₃)–OSiH₃, with OH or F on the centre, in which what changes is the number of F groups on the centre", "Si(OSiH₃)F₂–OSiH₃ with each etchant"], "structures_ang": {"the separate cluster": ["F 0.261 2.665 0.626", "Si -0.542 1.388 0.104", "F -1.991 1.951 -0.260", "O 0.155 0.840 -1.214", "Si 0.895 -0.224 -2.245", "O -0.681 0.331 1.283", "Si -0.407 -1.057 2.145", "H 0.279 -0.064 -3.579", "H 0.693 -1.600 -1.737", "H 2.336 0.105 -2.293", "H 0.588 -1.880 1.422", "H 0.105 -0.674 3.479", "H -1.691 -1.781 2.269"], "the reactants' complex": ["F -0.212 -0.793 -1.104", "Si 1.059 -1.586 -0.561", "F 1.721 -2.150 -1.908", "O 2.134 -0.604 0.092", "Si 2.783 0.074 1.459", "O 0.641 -2.861 0.301", "Si 0.124 -3.539 1.722", "O -2.933 -1.122 0.720", "O -0.406 -0.420 1.735", "O -1.786 1.015 -3.451", "O 1.025 2.809 -0.924", "O -2.747 1.217 -0.834", "O -0.785 1.913 0.670", "O 0.985 1.490 -3.275", "H 2.151 1.382 1.723", "H 4.225 0.264 1.184", "H 2.608 -0.838 2.610", "H 0.819 -2.918 2.869", "H -1.340 -3.393 1.849", "H 0.477 -4.975 1.643", "H -2.999 -0.337 0.133", "H -0.310 -0.330 2.693", "H -0.536 0.530 1.379", "H -2.114 1.096 -2.526", "H -0.815 1.150 -3.388", "H 0.325 2.459 -0.258", "H 1.865 2.821 -0.442", "H -2.061 -0.992 1.156", "H -1.987 1.555 -0.223", "H -1.040 2.593 1.309", "H -3.459 1.868 -0.753", "H 1.062 1.931 -2.386", "H 1.525 0.689 -3.211"], "saddle 1": ["F 0.159 -0.680 -1.362", "Si 1.324 -1.351 -0.482", "F 2.276 -1.795 -1.728", "O 2.300 -0.321 0.288", "Si 2.884 0.100 1.784", "O 0.997 -2.786 0.164", "Si 0.413 -3.655 1.445", "O -2.836 -1.195 0.488", "O -0.192 -0.608 1.234", "O -1.867 0.849 -2.903", "O 1.435 2.585 -0.740", "O -2.707 1.388 -0.368", "O -0.529 1.930 0.818", "O 0.150 2.815 -3.191", "H 2.085 1.207 2.347", "H 4.283 0.540 1.589", "H 2.840 -1.076 2.682", "H 1.018 -3.180 2.709", "H -1.061 -3.543 1.506", "H 0.797 -5.065 1.205", "H -2.908 -0.270 0.141", "H -0.289 0.403 1.134", "H -1.097 -0.932 1.028", "H -2.224 1.078 -2.006", "H -1.292 0.087 -2.732", "H 0.675 2.344 -0.101", "H 1.999 1.798 -0.755", "H -2.855 -1.760 -0.298", "H -1.853 1.686 0.149", "H -0.601 2.464 1.622", "H -3.386 2.059 -0.205", "H -0.570 2.149 -3.127", "H 0.628 2.736 -2.331"], "intermediate 1": ["F 0.276 2.390 0.607", "Si 0.373 0.774 1.123", "F 0.451 -0.916 1.660", "O 0.649 1.256 2.691", "Si 0.866 0.462 4.115", "O -1.211 0.515 0.633", "Si -2.228 -0.781 0.764", "O -0.478 -1.131 -3.032", "O 1.609 -1.829 -1.443", "O -0.300 1.633 -3.095", "O 2.110 2.184 -1.962", "O 0.888 -3.441 0.760", "O 1.631 0.438 0.087", "O -2.138 2.456 -1.165", "H 1.054 1.500 5.158", "H -0.316 -0.359 4.474", "H 2.073 -0.402 4.089", "H -1.747 -1.937 -0.028", "H -2.420 -1.185 2.177", "H -3.530 -0.336 0.210", "H -1.292 -1.435 -2.602", "H 0.257 -1.440 -2.438", "H 1.368 -2.535 -0.806", "H -0.974 1.956 -2.453", "H -0.389 0.649 -3.075", "H 1.250 1.999 -2.428", "H 2.796 1.835 -2.550", "H 0.021 -3.864 0.664", "H 0.695 -2.567 1.160", "H 1.654 -1.019 -0.878", "H 1.845 1.143 -0.572", "H -3.028 2.139 -1.380", "H -1.815 1.846 -0.464"], "saddle 2": ["F -1.097 -2.117 1.427", "Si -0.226 -0.693 1.074", "F -0.309 -1.166 -0.542", "O -0.855 0.015 2.490", "Si -1.865 -0.456 3.683", "O 0.305 0.864 0.553", "Si 0.094 2.298 1.332", "O 1.120 -2.363 -2.547", "O -2.515 0.123 0.169", "O 0.606 0.285 -3.423", "O 1.301 -1.288 1.498", "O 2.215 0.990 -1.385", "O 3.109 -1.571 -0.634", "O -1.846 1.083 -2.366", "H -1.347 -1.635 4.426", "H -1.981 0.677 4.637", "H -3.225 -0.778 3.178", "H 0.716 3.323 0.451", "H -1.333 2.667 1.502", "H 0.781 2.366 2.646", "H 1.030 -1.537 -3.069", "H 1.256 0.611 -2.740", "H -2.799 0.903 0.668", "H -0.977 0.813 -2.750", "H 0.854 0.719 -4.253", "H 1.276 -2.161 1.915", "H -1.813 2.051 -2.343", "H 0.534 -2.179 -1.787", "H 1.506 0.982 -0.694", "H 2.501 -1.501 0.139", "H 2.702 0.157 -1.195", "H -2.265 0.472 -0.719", "H 2.548 -1.955 -1.341"], "intermediate 2": ["F -1.325 -2.219 0.827", "Si -0.530 -0.761 0.391", "F -0.324 -1.379 -1.175", "O -1.053 -0.018 1.869", "Si -1.513 -0.570 3.325", "O 0.160 0.761 -0.118", "Si 0.021 2.222 0.610", "O 2.330 0.044 2.887", "O -2.284 -0.181 -0.345", "O 0.130 0.375 -4.074", "O 1.010 -1.362 0.969", "O 1.979 0.643 -2.114", "O 3.044 -1.602 -0.823", "O -2.107 1.041 -2.664", "H -0.633 -1.657 3.831", "H -1.451 0.559 4.292", "H -2.911 -1.083 3.320", "H 0.705 3.195 -0.284", "H -1.388 2.665 0.760", "H 0.690 2.304 1.934", "H 1.906 0.915 2.919", "H 0.863 0.412 -3.402", "H -2.738 0.430 0.257", "H -1.309 0.775 -3.193", "H 0.090 -0.553 -4.351", "H 0.922 -2.248 1.350", "H -2.866 0.876 -3.244", "H 1.830 -0.443 2.183", "H 1.302 0.727 -1.394", "H 2.291 -1.542 -0.177", "H 2.472 -0.161 -1.838", "H -2.225 0.278 -1.241", "H 2.910 -2.443 -1.284"], "saddle 3": ["F -1.528 -2.227 0.869", "Si -0.847 -0.648 0.650", "F -0.331 -1.132 -0.942", "O -1.452 -0.113 2.215", "Si -1.000 -0.460 3.735", "O -0.008 0.926 0.418", "Si -0.354 2.336 1.173", "O 1.419 -2.881 -1.931", "O -2.318 -0.067 -0.145", "O 0.607 0.701 -3.435", "O 0.688 -1.286 1.340", "O 2.011 0.909 -1.168", "O 2.712 -1.200 -0.228", "O -1.836 1.317 -2.366", "H -0.961 -1.925 4.005", "H 0.330 0.094 4.108", "H -1.999 0.139 4.663", "H 0.385 3.402 0.440", "H -1.797 2.684 1.133", "H 0.101 2.384 2.586", "H 1.534 -2.694 -2.875", "H 1.606 0.809 -2.077", "H -2.901 0.376 0.485", "H -0.286 0.943 -3.071", "H 0.798 1.371 -4.109", "H 0.576 -2.219 1.572", "H -1.869 2.255 -2.127", "H 0.677 -2.299 -1.642", "H 1.199 0.986 -0.555", "H 1.934 -1.258 0.454", "H 2.443 -0.152 -0.771", "H -2.009 0.823 -1.509", "H 2.474 -1.893 -0.897"], "intermediate 3": ["F -1.394 -2.356 0.676", "Si -0.690 -0.821 0.282", "F -0.298 -1.375 -1.289", "O -1.123 -0.159 1.852", "Si -1.533 -0.801 3.280", "O 0.157 0.747 -0.067", "Si -0.091 2.151 0.756", "O 2.230 -0.148 2.805", "O -2.213 -0.236 -0.415", "O 0.337 0.481 -3.929", "O 0.889 -1.455 0.880", "O 1.860 0.678 -1.855", "O 2.871 -1.484 -0.880", "O -1.950 1.123 -2.660", "H -0.637 -1.914 3.701", "H -1.453 0.261 4.320", "H -2.928 -1.328 3.291", "H 0.593 3.206 -0.042", "H -1.522 2.523 0.859", "H 0.518 2.173 2.110", "H 1.788 0.705 2.928", "H 1.337 0.571 -2.724", "H -2.729 0.243 0.246", "H -0.541 0.717 -3.514", "H 0.506 1.171 -4.589", "H 0.774 -2.357 1.209", "H -2.756 0.950 -3.167", "H 1.696 -0.604 2.098", "H 1.116 0.742 -1.086", "H 2.119 -1.541 -0.213", "H 2.337 -0.195 -1.632", "H -2.059 0.607 -1.801", "H 2.789 -2.277 -1.431"], "saddle 4": ["F -0.838 0.067 2.139", "Si -0.487 -0.359 0.473", "F -1.141 -1.918 0.746", "O -0.096 -0.837 -1.268", "Si 1.116 -1.907 -1.648", "O 0.191 1.252 0.211", "Si 0.064 2.563 1.184", "O -2.595 1.985 -1.868", "O 1.087 -1.012 0.935", "O 1.497 -3.042 2.585", "O -2.069 0.219 -0.030", "O 1.532 1.959 -2.032", "O -0.418 -1.713 4.173", "O -0.607 0.770 -3.014", "H 0.928 -2.189 -3.098", "H 1.003 -3.189 -0.920", "H 2.477 -1.341 -1.494", "H -1.340 2.901 1.531", "H 0.841 2.424 2.444", "H 0.634 3.715 0.436", "H -2.371 2.872 -1.548", "H 1.146 1.646 -1.171", "H 1.767 -0.327 0.982", "H 1.150 -3.836 2.153", "H 1.347 -2.302 1.928", "H -2.721 -0.493 -0.036", "H 0.208 1.337 -2.872", "H -2.434 1.363 -1.089", "H 2.328 1.424 -2.169", "H 0.247 -2.286 3.734", "H -0.435 -0.022 -2.199", "H -1.388 1.326 -2.681", "H -0.621 -1.050 3.480"], "intermediate 4": ["F -0.880 0.079 2.190", "Si -0.514 -0.332 0.555", "F -1.114 -1.912 0.776", "O -0.061 -0.865 -1.271", "Si 1.242 -1.879 -1.617", "O 0.139 1.261 0.232", "Si -0.007 2.621 1.135", "O -2.654 2.004 -1.861", "O 1.072 -0.964 0.951", "O 1.519 -3.011 2.594", "O -2.068 0.182 -0.035", "O 1.555 1.912 -2.030", "O -0.434 -1.772 4.205", "O -0.652 0.731 -3.202", "H 1.098 -2.158 -3.068", "H 1.125 -3.141 -0.866", "H 2.549 -1.222 -1.405", "H -1.418 2.938 1.471", "H 0.772 2.544 2.399", "H 0.540 3.744 0.331", "H -2.408 2.882 -1.534", "H 1.120 1.615 -1.192", "H 1.741 -0.269 1.007", "H 1.201 -3.812 2.152", "H 1.358 -2.273 1.940", "H -2.712 -0.538 -0.046", "H 0.159 1.258 -3.017", "H -2.445 1.371 -1.114", "H 2.370 1.393 -2.091", "H 0.246 -2.311 3.744", "H -0.391 -0.268 -2.037", "H -1.392 1.280 -2.837", "H -0.655 -1.089 3.541"], "intermediate 5": ["F -1.433 -2.435 0.660", "Si -0.726 -0.934 0.262", "F -0.282 -1.433 -1.299", "O -1.140 -0.179 1.780", "Si -1.512 -0.687 3.275", "O 0.165 0.723 -0.086", "Si -0.122 2.121 0.802", "O 2.275 -0.224 2.774", "O -2.199 -0.308 -0.468", "O 0.290 0.484 -4.015", "O 0.849 -1.504 0.876", "O 1.934 0.788 -1.874", "O 2.942 -1.507 -0.817", "O -1.946 1.190 -2.639", "H -0.633 -1.794 3.742", "H -1.360 0.453 4.217", "H -2.919 -1.166 3.364", "H 0.578 3.176 0.026", "H -1.561 2.440 0.853", "H 0.473 2.073 2.153", "H 1.817 0.604 2.979", "H 1.431 0.643 -2.716", "H -2.756 0.126 0.191", "H -0.555 0.746 -3.562", "H 0.419 1.141 -4.715", "H 0.772 -2.413 1.197", "H -2.767 1.072 -3.137", "H 1.711 -0.658 2.080", "H 0.885 0.758 -0.845", "H 2.155 -1.554 -0.205", "H 2.391 -0.065 -1.661", "H -2.052 0.621 -1.818", "H 2.877 -2.298 -1.373"], "saddle 5": ["F -2.095 -2.522 0.796", "Si -1.200 -1.152 0.440", "F -0.506 -1.823 -0.980", "O -1.708 -0.163 1.743", "Si -1.409 -0.123 3.346", "O 0.059 0.710 -0.121", "Si -0.404 2.237 0.335", "O 2.508 -0.474 2.178", "O -2.354 -0.411 -0.610", "O 0.939 0.729 -3.654", "O 0.223 -1.622 1.309", "O 2.658 0.333 -0.443", "O 1.868 -1.529 -2.336", "O -1.702 0.638 -2.986", "H -1.588 -1.456 3.982", "H -0.043 0.362 3.667", "H -2.381 0.817 3.963", "H 0.403 3.217 -0.438", "H -1.835 2.418 0.017", "H -0.175 2.485 1.779", "H 3.016 -1.213 2.546", "H 2.807 -0.042 0.456", "H -2.935 0.192 -0.128", "H -0.015 0.732 -3.379", "H 1.338 1.469 -3.173", "H 0.681 -2.351 0.869", "H -2.107 1.518 -2.993", "H 1.623 -0.859 1.945", "H 1.043 0.563 -0.259", "H 1.586 -0.760 -2.888", "H 2.569 -0.433 -1.057", "H -1.919 0.261 -2.087", "H 1.056 -1.748 -1.836"], "the products' complex": ["F -3.106 -0.727 0.667", "Si -1.732 -0.551 -0.368", "F -0.359 -0.300 -1.380", "O -2.688 -0.735 -1.722", "Si -4.299 -0.978 -1.944", "O 0.680 2.483 0.102", "Si 0.857 3.376 -1.281", "O -0.503 -1.450 3.076", "O -1.473 0.997 0.254", "O 2.227 -1.204 2.439", "O -1.047 -1.883 0.356", "O 2.377 -0.390 -1.484", "O 2.803 1.006 0.937", "O 1.605 -2.606 0.086", "H -4.757 -2.250 -1.332", "H -5.106 0.142 -1.399", "H -4.526 -1.052 -3.409", "H 0.782 2.522 -2.493", "H 2.190 4.015 -1.198", "H -0.194 4.422 -1.374", "H -0.806 -1.636 2.161", "H 2.673 0.121 -0.701", "H -2.099 1.254 0.947", "H 2.963 -1.421 3.031", "H 2.480 -0.362 1.985", "H -0.116 -2.112 0.118", "H 1.982 -1.954 -0.546", "H 0.464 -1.332 2.968", "H 1.410 -0.241 -1.509", "H 2.040 1.600 0.722", "H -0.136 1.901 0.173", "H 1.869 -2.246 0.962", "H 3.542 1.593 1.157"], "saddle 6": ["F -2.328 -1.457 3.076", "Si -1.108 -0.891 2.142", "F 0.028 -1.886 2.692", "O -1.048 0.625 2.674", "Si -0.857 2.245 2.467", "O 0.981 -0.135 0.948", "Si 2.281 0.107 1.878", "O 0.419 1.557 -0.920", "O -1.478 -0.864 -3.234", "O -0.806 -2.680 -1.230", "O 1.740 -1.794 -1.018", "O 1.165 0.091 -3.067", "O -2.247 0.890 -1.185", "O -1.670 -1.150 0.661", "H -1.693 2.708 1.337", "H 0.559 2.593 2.218", "H -1.306 2.895 3.720", "H 3.124 1.240 1.381", "H 1.949 0.429 3.297", "H 3.180 -1.089 1.925", "H 0.657 0.929 -0.149", "H -0.555 -0.551 -3.350", "H 0.788 2.423 -0.694", "H -1.109 -2.143 -2.003", "H 0.169 -2.494 -1.191", "H 1.720 -1.212 -1.806", "H -2.215 0.208 -0.482", "H 1.718 0.554 -3.713", "H 0.964 0.750 -2.352", "H -1.348 1.289 -1.127", "H -1.853 -0.223 -2.584", "H -1.277 -1.772 -0.041", "H 1.460 -1.190 -0.270"], "saddle 7": ["F 2.965 1.231 -0.419", "Si 2.696 -0.038 0.530", "F 4.088 -0.818 0.169", "O 2.897 0.119 2.120", "Si 2.431 0.875 3.514", "O 1.625 -1.103 -0.050", "Si 0.388 -2.131 0.352", "O -1.541 0.585 1.938", "O 0.856 1.305 0.921", "O -3.392 -1.124 -1.750", "O 0.808 -0.178 -2.830", "O -2.597 0.948 -0.403", "O -0.426 1.794 -1.420", "O -1.296 -1.965 -3.375", "H 1.021 0.554 3.827", "H 2.610 2.338 3.387", "H 3.309 0.354 4.586", "H 0.698 -3.456 -0.231", "H 0.298 -2.232 1.827", "H -0.875 -1.615 -0.207", "H -2.017 0.696 1.039", "H 0.485 1.591 0.048", "H 0.056 0.955 1.394", "H -3.112 -0.293 -1.226", "H -4.143 -0.841 -2.292", "H 0.354 0.572 -2.367", "H 1.316 -0.609 -2.125", "H -1.731 -0.317 2.230", "H -3.290 1.623 -0.366", "H -0.540 2.681 -1.790", "H -1.352 1.501 -1.045", "H -0.557 -1.344 -3.187", "H -2.034 -1.656 -2.800"], "intermediate 6": ["F 2.952 2.134 0.820", "Si 2.012 0.802 0.711", "F 3.213 -0.107 1.525", "O 0.914 0.562 1.916", "Si 0.853 -0.291 3.324", "O 2.129 -0.128 -0.642", "Si 2.868 -1.534 -1.078", "O -1.470 2.468 1.007", "O 0.767 1.827 -0.173", "O -3.604 -0.029 -1.636", "O -0.844 -1.876 0.215", "O -1.246 -0.969 -2.186", "O -0.035 1.227 -2.516", "O -2.674 0.072 0.968", "H 1.122 -1.730 3.093", "H -0.518 -0.131 3.863", "H 1.827 0.240 4.308", "H 4.339 -1.356 -1.154", "H 2.554 -2.624 -0.124", "H 2.354 -1.894 -2.419", "H -1.338 2.736 1.929", "H 0.483 1.559 -1.129", "H -0.069 2.093 0.332", "H -3.669 0.840 -2.058", "H -2.700 -0.403 -1.927", "H -1.245 -2.754 0.282", "H -0.972 -1.598 -0.757", "H -1.929 1.582 1.052", "H -1.182 -1.582 -2.931", "H -0.505 0.297 -2.433", "H 0.719 1.092 -3.109", "H -1.989 -0.629 0.841", "H -3.118 0.101 0.085"], "saddle 8": ["F 0.591 0.060 2.177", "Si 1.612 0.314 0.917", "F 2.719 -0.775 1.663", "O 1.601 -0.590 -0.467", "Si 2.337 -1.970 -0.980", "O 2.661 1.583 1.063", "Si 4.204 1.741 1.621", "O -1.835 2.055 1.505", "O 0.351 1.378 0.191", "O -4.124 -0.185 -1.403", "O -1.361 -2.156 0.384", "O -1.725 -1.085 -1.995", "O -0.461 0.997 -2.091", "O -3.203 -0.246 1.217", "H 3.811 -1.807 -1.022", "H 1.843 -2.235 -2.352", "H 1.997 -3.124 -0.113", "H 4.294 1.414 3.065", "H 5.142 0.879 0.862", "H 4.587 3.159 1.425", "H -1.703 2.215 2.451", "H -0.005 1.206 -0.834", "H -0.435 1.651 0.754", "H -4.196 0.701 -1.787", "H -3.230 -0.537 -1.715", "H -1.757 -3.039 0.389", "H -1.463 -1.826 -0.564", "H -2.363 1.209 1.451", "H -1.586 -1.612 -2.794", "H -1.048 0.026 -2.084", "H -1.087 1.700 -2.317", "H -2.531 -0.951 1.053", "H -3.636 -0.149 0.335"]}, "run_times": ["search by a learned potential (OrbMol-v2) plus a model of solvation (33 atoms): 1,030 s on 32 vCPUs (AMD EPYC).", "convergence of saddles, with the descents to their ends, by B3LYP-D4 in C-PCM water, in PySCF, 12 runs (33 atoms): 270 to 1,155 s each on 16 vCPUs (AMD EPYC, Intel Xeon).", "relaxation of the lowest candidates by B3LYP-D4 in C-PCM water, in PySCF, 9 runs (33 atoms): 62 to 873 s each on 16 vCPUs (AMD EPYC, Intel Xeon).", "vibrations by B3LYP-D4 in C-PCM water, in PySCF, 16 runs (33 atoms): 776 to 2,305 s each on 32 vCPUs (AMD EPYC, Intel Xeon).", "def2-TZVPD single points in PySCF, in four functionals in SMD water, and in ωB97M-V also in C-PCM and a vacuum, 18 runs (33 atoms): 825 to 1,251 s each on 8 vCPUs (AMD EPYC, Intel Xeon).", "search by a learned potential (OrbMol-v2) plus a model of solvation, 2 runs (13 to 20 atoms): 125 to 803 s each on 16 vCPUs (AMD EPYC).", "relaxation of the lowest candidates by B3LYP-D4 in C-PCM water, in PySCF, 5 runs (3 to 20 atoms): 17 to 294 s each on 4 vCPUs (AMD EPYC).", "vibrations by B3LYP-D4 in C-PCM water, in PySCF, 2 runs (13 to 20 atoms): 110 to 323 s each on 16 vCPUs (AMD EPYC, Intel Xeon).", "search by a learned potential (OrbMol-v2) plus a model of solvation, 3 runs (3 to 10 atoms): 10 to 237 s each on 4 vCPUs (AMD EPYC, Intel Xeon).", "vibrations by B3LYP-D4 in C-PCM water, in PySCF, 3 runs (3 to 10 atoms): 7 to 150 s each on 4 vCPUs (AMD EPYC, Intel Xeon).", "def2-TZVPD single points in PySCF, in four functionals in SMD water, and in ωB97M-V also in C-PCM and a vacuum, 5 runs (3 to 20 atoms): 18 to 290 s each on 4 vCPUs (AMD EPYC, Intel Xeon)."]}